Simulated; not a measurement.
{"series": "Capture at the (+1/0) level of In_Ga in β-Ga₂O₃, alone and with a neighbouring defect", "what_changes": "the neighbour", "about": "These values are gathered from the members' own records, and the series may have further members that aren't given here. A pair of members is compared in the methods that have both. The methods disagree on it if two put it in opposite orders, each by more than any stated margin, and it's otherwise too close to tell if one is within that margin. Signs are counted likewise. A percentage is null where the mean size is within the margin. Agreement between methods doesn't show that they're right.", "quantities": [{"quantity": "the level above the valence band, in eV", "methods_and_checks": ["DFT, in supercells of 120 to 224 sites, with the screened hybrid HSE06, r²SCAN with 1/ε∞ of exact exchange (DD-r²SCAN), the middle-range hybrid HISS and plain r²SCAN. Each has its own band edges and its own curves, along the line between the two charges' minima. A small v is a vacancy. HSE06's levels passed their lab check, missing 55 measured ones, mostly in Si, Ge and GaN, by 0.13 eV on average (10% of the gap), while HISS's and r²SCAN's failed it. HSE06's differences within a host missed by 0.14 eV, nearly their own mean size, its only three in oxides were about 0.4 eV too shallow, and no gate oxide or silicon nitride was checked."], "members": [{"member": "In_Ga–Li_Ga", "note": "It lies on site 1 of Ga's 2 kinds (4 O at a mean 1.84 Å in the crystal) and site 2 of Ga's 2 kinds (6 O at a mean 2.00 Å in the crystal). +1 is never the stable charge. Its own record has further notes.", "HSE06": 0.91, "DD-r²SCAN": 1.7, "HISS": 1.51}, {"member": "Be_Ga–In_Ga", "note": "It lies on site 1 of Ga's 2 kinds (4 O at a mean 1.84 Å in the crystal) and site 2 of Ga's 2 kinds (6 O at a mean 2.00 Å in the crystal). Its own record has further notes. It's outside the gap in r²SCAN.", "HSE06": 0.57, "DD-r²SCAN": 1.33, "HISS": 1.13, "r²SCAN": -0.08}, {"member": "In_Ga–N_O", "note": "It lies on site 2 of Ga's 2 kinds (6 O at a mean 2.00 Å in the crystal) and site 3 of O's 3 kinds (3 Ga at a mean 1.87 Å in the crystal). Its own record has further notes.", "HSE06": 1.62, "DD-r²SCAN": 2.0, "HISS": 2.09, "r²SCAN": 0.56}, {"member": "In_Ga–Mg_Ga", "note": "It lies on site 2 of Ga's 2 kinds (6 O at a mean 2.00 Å in the crystal) and site 2 of Ga's 2 kinds (6 O at a mean 2.00 Å in the crystal). Its own record has further notes.", "HSE06": 0.52, "DD-r²SCAN": 1.32, "HISS": 1.15}, {"member": "In_Ga–S_O", "note": "It lies on site 1 of O's 3 kinds (3 Ga at a mean 1.91 Å in the crystal) and site 2 of Ga's 2 kinds (6 O at a mean 2.00 Å in the crystal). +1 is never the stable charge. Its own record has further notes.", "HSE06": 1.14, "DD-r²SCAN": 1.76}, {"member": "Ca_Ga–In_Ga", "note": "It lies on site 2 of Ga's 2 kinds (6 O at a mean 2.00 Å in the crystal) and site 2 of Ga's 2 kinds (6 O at a mean 2.00 Å in the crystal). Its own record has further notes.", "DD-r²SCAN": 1.26, "HISS": 1.09}, {"member": "In_Ga–Ti_Ga", "note": "It lies on site 2 of Ga's 2 kinds (6 O at a mean 2.00 Å in the crystal) and site 2 of Ga's 2 kinds (6 O at a mean 2.00 Å in the crystal). Its own record has further notes.", "HSE06": 3.5, "DD-r²SCAN": 3.97, "HISS": 3.72, "r²SCAN": 2.96}, {"member": "Fe_Ga–In_Ga", "note": "It lies on site 2 of Ga's 2 kinds (6 O at a mean 2.00 Å in the crystal) and site 2 of Ga's 2 kinds (6 O at a mean 2.00 Å in the crystal). Its own record has further notes.", "HSE06": 0.69, "DD-r²SCAN": 0.93, "HISS": 0.81, "r²SCAN": 0.54}, {"member": "In_Ga–Zn_Ga", "note": "It lies on site 1 of Ga's 2 kinds (4 O at a mean 1.84 Å in the crystal) and site 2 of Ga's 2 kinds (6 O at a mean 2.00 Å in the crystal). Its own record has further notes. It's outside the gap in r²SCAN.", "HSE06": 0.69, "DD-r²SCAN": 1.41, "r²SCAN": -0.03}]}, {"quantity": "the mean of the two charges' relaxation energies, in eV", "methods_and_checks": ["DFT, in supercells of 120 to 224 sites, with the screened hybrid HSE06, r²SCAN with 1/ε∞ of exact exchange (DD-r²SCAN), the middle-range hybrid HISS and plain r²SCAN. Each has its own band edges and its own curves, along the line between the two charges' minima. A small v is a vacancy. These missed their lab check: 20 in HSE06, mostly in GaN, were too large by 0.17 eV on average (53% of their mean), as an offset and not a factor, though changes within a host were good to 28%."], "members": [{"member": "In_Ga–Li_Ga", "note": "It lies on site 1 of Ga's 2 kinds (4 O at a mean 1.84 Å in the crystal) and site 2 of Ga's 2 kinds (6 O at a mean 2.00 Å in the crystal). +1 is never the stable charge. Its own record has further notes. r²SCAN's rests on an extended curve.", "DD-r²SCAN": 1.39, "HISS": 1.45}, {"member": "Be_Ga–In_Ga", "note": "It lies on site 1 of Ga's 2 kinds (4 O at a mean 1.84 Å in the crystal) and site 2 of Ga's 2 kinds (6 O at a mean 2.00 Å in the crystal). Its own record has further notes. HSE06's and r²SCAN's rest on an extended curve.", "HSE06": 1.11, "HISS": 1.46}, {"member": "In_Ga–N_O", "note": "It lies on site 2 of Ga's 2 kinds (6 O at a mean 2.00 Å in the crystal) and site 3 of O's 3 kinds (3 Ga at a mean 1.87 Å in the crystal). Its own record has further notes. HSE06's, DD-r²SCAN's, HISS's and r²SCAN's rest on an extended curve.", "HSE06": 3.15, "DD-r²SCAN": 3.41, "HISS": 3.7, "r²SCAN": 2.57}, {"member": "In_Ga–Mg_Ga", "note": "It lies on site 2 of Ga's 2 kinds (6 O at a mean 2.00 Å in the crystal) and site 2 of Ga's 2 kinds (6 O at a mean 2.00 Å in the crystal). Its own record has further notes. HSE06's rests on an extended curve.", "HSE06": 1.11, "DD-r²SCAN": 1.36, "HISS": 1.45}, {"member": "In_Ga–S_O", "note": "It lies on site 1 of O's 3 kinds (3 Ga at a mean 1.91 Å in the crystal) and site 2 of Ga's 2 kinds (6 O at a mean 2.00 Å in the crystal). +1 is never the stable charge. Its own record has further notes. r²SCAN's rests on an extended curve.", "HSE06": 1.12, "HISS": 1.23, "r²SCAN": 0.88}, {"member": "Ca_Ga–In_Ga", "note": "It lies on site 2 of Ga's 2 kinds (6 O at a mean 2.00 Å in the crystal) and site 2 of Ga's 2 kinds (6 O at a mean 2.00 Å in the crystal). Its own record has further notes. HSE06's rests on an extended curve.", "HSE06": 1.1, "HISS": 1.44}, {"member": "In_Ga–Ti_Ga", "note": "It lies on site 2 of Ga's 2 kinds (6 O at a mean 2.00 Å in the crystal) and site 2 of Ga's 2 kinds (6 O at a mean 2.00 Å in the crystal). Its own record has further notes. r²SCAN's rests on an extended curve.", "HSE06": 1.07, "DD-r²SCAN": 1.15, "r²SCAN": 0.86}, {"member": "Fe_Ga–In_Ga", "note": "It lies on site 2 of Ga's 2 kinds (6 O at a mean 2.00 Å in the crystal) and site 2 of Ga's 2 kinds (6 O at a mean 2.00 Å in the crystal). Its own record has further notes. r²SCAN's rests on an extended curve.", "HSE06": 1.03, "HISS": 1.13, "r²SCAN": 0.92}, {"member": "In_Ga–Zn_Ga", "note": "It lies on site 1 of Ga's 2 kinds (4 O at a mean 1.84 Å in the crystal) and site 2 of Ga's 2 kinds (6 O at a mean 2.00 Å in the crystal). Its own record has further notes. r²SCAN's rests on an extended curve.", "HSE06": 1.11, "HISS": 1.31}]}, {"quantity": "the classical barrier to capturing an electron, in eV, where the level is in the gap and the curves give one under 2.5", "methods_and_checks": ["DFT, in supercells of 120 to 224 sites, with the screened hybrid HSE06, r²SCAN with 1/ε∞ of exact exchange (DD-r²SCAN), the middle-range hybrid HISS and plain r²SCAN. Each has its own band edges and its own curves, along the line between the two charges' minima. A small v is a vacancy. These missed their lab check: half of 16 in HSE06 were 0.12 to 2.3 eV where the measured activation energy is under 0.09, so a high one doesn't show that the real capture is slow."], "members": [{"member": "In_Ga–Li_Ga", "note": "It lies on site 1 of Ga's 2 kinds (4 O at a mean 1.84 Å in the crystal) and site 2 of Ga's 2 kinds (6 O at a mean 2.00 Å in the crystal). +1 is never the stable charge. Its own record has further notes."}, {"member": "Be_Ga–In_Ga", "note": "It lies on site 1 of Ga's 2 kinds (4 O at a mean 1.84 Å in the crystal) and site 2 of Ga's 2 kinds (6 O at a mean 2.00 Å in the crystal). Its own record has further notes. HSE06's is not found, as too few points count. DD-r²SCAN's and HISS's rest on an extended curve. In HSE06 the carrier moves to other atoms on the way to the conduction band, and the curves follow it."}, {"member": "In_Ga–N_O", "note": "It lies on site 2 of Ga's 2 kinds (6 O at a mean 2.00 Å in the crystal) and site 3 of O's 3 kinds (3 Ga at a mean 1.87 Å in the crystal). Its own record has further notes. HSE06's, DD-r²SCAN's, HISS's and r²SCAN's rest on an extended curve.", "DD-r²SCAN": 0.06}, {"member": "In_Ga–Mg_Ga", "note": "It lies on site 2 of Ga's 2 kinds (6 O at a mean 2.00 Å in the crystal) and site 2 of Ga's 2 kinds (6 O at a mean 2.00 Å in the crystal). Its own record has further notes. HSE06's, DD-r²SCAN's and HISS's rest on an extended curve."}, {"member": "In_Ga–S_O", "note": "It lies on site 1 of O's 3 kinds (3 Ga at a mean 1.91 Å in the crystal) and site 2 of Ga's 2 kinds (6 O at a mean 2.00 Å in the crystal). +1 is never the stable charge. Its own record has further notes."}, {"member": "Ca_Ga–In_Ga", "note": "It lies on site 2 of Ga's 2 kinds (6 O at a mean 2.00 Å in the crystal) and site 2 of Ga's 2 kinds (6 O at a mean 2.00 Å in the crystal). Its own record has further notes. HSE06's, DD-r²SCAN's and HISS's rest on an extended curve."}, {"member": "In_Ga–Ti_Ga", "note": "It lies on site 2 of Ga's 2 kinds (6 O at a mean 2.00 Å in the crystal) and site 2 of Ga's 2 kinds (6 O at a mean 2.00 Å in the crystal). Its own record has further notes. r²SCAN's rests on an extended curve.", "HSE06": 0.03, "DD-r²SCAN": 0.03, "HISS": 0.04}, {"member": "Fe_Ga–In_Ga", "note": "It lies on site 2 of Ga's 2 kinds (6 O at a mean 2.00 Å in the crystal) and site 2 of Ga's 2 kinds (6 O at a mean 2.00 Å in the crystal). Its own record has further notes."}, {"member": "In_Ga–Zn_Ga", "note": "It lies on site 1 of Ga's 2 kinds (4 O at a mean 1.84 Å in the crystal) and site 2 of Ga's 2 kinds (6 O at a mean 2.00 Å in the crystal). Its own record has further notes. HSE06's, DD-r²SCAN's and HISS's rest on an extended curve."}]}, {"quantity": "the classical barrier to capturing a hole, in eV, where the level is in the gap and the curves give one under 2.5", "methods_and_checks": ["DFT, in supercells of 120 to 224 sites, with the screened hybrid HSE06, r²SCAN with 1/ε∞ of exact exchange (DD-r²SCAN), the middle-range hybrid HISS and plain r²SCAN. Each has its own band edges and its own curves, along the line between the two charges' minima. A small v is a vacancy. These missed their lab check: half of 16 in HSE06 were 0.12 to 2.3 eV where the measured activation energy is under 0.09, so a high one doesn't show that the real capture is slow."], "members": [{"member": "In_Ga–Li_Ga", "note": "It lies on site 1 of Ga's 2 kinds (4 O at a mean 1.84 Å in the crystal) and site 2 of Ga's 2 kinds (6 O at a mean 2.00 Å in the crystal). +1 is never the stable charge. Its own record has further notes. HSE06's, DD-r²SCAN's, HISS's and r²SCAN's rest on an extended curve.", "HSE06": 0.01, "DD-r²SCAN": 0.04, "HISS": 0.0}, {"member": "Be_Ga–In_Ga", "note": "It lies on site 1 of Ga's 2 kinds (4 O at a mean 1.84 Å in the crystal) and site 2 of Ga's 2 kinds (6 O at a mean 2.00 Å in the crystal). Its own record has further notes. HSE06's rests on an extended curve.", "HSE06": 0.06, "DD-r²SCAN": 0.0, "HISS": 0.02}, {"member": "In_Ga–N_O", "note": "It lies on site 2 of Ga's 2 kinds (6 O at a mean 2.00 Å in the crystal) and site 3 of O's 3 kinds (3 Ga at a mean 1.87 Å in the crystal). Its own record has further notes.", "DD-r²SCAN": 0.07}, {"member": "In_Ga–Mg_Ga", "note": "It lies on site 2 of Ga's 2 kinds (6 O at a mean 2.00 Å in the crystal) and site 2 of Ga's 2 kinds (6 O at a mean 2.00 Å in the crystal). Its own record has further notes. HSE06's and DD-r²SCAN's rest on an extended curve.", "HSE06": 0.07, "DD-r²SCAN": 0.0, "HISS": 0.01}, {"member": "In_Ga–S_O", "note": "It lies on site 1 of O's 3 kinds (3 Ga at a mean 1.91 Å in the crystal) and site 2 of Ga's 2 kinds (6 O at a mean 2.00 Å in the crystal). +1 is never the stable charge. Its own record has further notes. HSE06's, DD-r²SCAN's and r²SCAN's rest on an extended curve.", "HSE06": 0.01, "r²SCAN": 0.04}, {"member": "Ca_Ga–In_Ga", "note": "It lies on site 2 of Ga's 2 kinds (6 O at a mean 2.00 Å in the crystal) and site 2 of Ga's 2 kinds (6 O at a mean 2.00 Å in the crystal). Its own record has further notes. HSE06's rests on an extended curve.", "HSE06": 0.08, "DD-r²SCAN": 0.0, "HISS": 0.02}, {"member": "In_Ga–Ti_Ga", "note": "It lies on site 2 of Ga's 2 kinds (6 O at a mean 2.00 Å in the crystal) and site 2 of Ga's 2 kinds (6 O at a mean 2.00 Å in the crystal). Its own record has further notes."}, {"member": "Fe_Ga–In_Ga", "note": "It lies on site 2 of Ga's 2 kinds (6 O at a mean 2.00 Å in the crystal) and site 2 of Ga's 2 kinds (6 O at a mean 2.00 Å in the crystal). Its own record has further notes. DD-r²SCAN's and r²SCAN's rest on an extended curve.", "HSE06": 0.02, "DD-r²SCAN": 0.0, "HISS": 0.01, "r²SCAN": 0.03}, {"member": "In_Ga–Zn_Ga", "note": "It lies on site 1 of Ga's 2 kinds (4 O at a mean 1.84 Å in the crystal) and site 2 of Ga's 2 kinds (6 O at a mean 2.00 Å in the crystal). Its own record has further notes. DD-r²SCAN's rests on an extended curve.", "HSE06": 0.02, "DD-r²SCAN": 0.02, "HISS": 0.0}]}]}